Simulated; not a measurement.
{"formula": "Y4Pt2O", "space_group": "P2_1/m", "property": "optical response and colour of a metal", "method": {"name": "r²SCAN", "program": "dft", "known_error": "In our tests on 21 metals, its reflectance near 633 nm missed the measured one by 4 percentage points in the median, but by 19 to 28 in copper, TiN and AuAl₂, and in an earlier test by 38 in VN."}, "notes": ["The spectrum is that of independent particles, without local fields or spin–orbit coupling. The free electrons' damping isn't calculated, but taken as 0.1 eV. The transitions between bands are smeared by 0.1 eV, and their lifetimes, which would smooth peaks and dips, are left out.", "A reflectance is a flat surface's at normal incidence, and the colour is that of its mirror reflection in daylight. They and ε are means over polarisations. The film is free-standing and has that mean ε, and the sunlight is AM1.5G. The sphere is far smaller than the wavelength, and a value for a range is a mean over photon energy. The dip is the lowest clear local minimum from 390 to 750 nm, and its place is only rough.", "The lowest plasmon is taken as the first energy at which ε₁ rises through zero with an ε₂ under 2, or under 5 if that zero is sharp. The strongest peak of energy loss can lie far higher. Over 8 eV ε₁ often grazes zero, so the plasmon can be many eV wide, and another zero could have counted. Its energy hasn't been tested against measurement."], "structure": {"cell": {"a": 6.607, "b": 6.846, "c": 7.546, "beta": 106.35}, "sites": [["Y", "2e", 0.0563, 0.25, 0.3775], ["Y", "2e", 0.072, 0.25, 0.9029], ["Y", "4f", 0.4917, 0.0082, 0.2513], ["Pt", "2e", 0.7219, 0.25, 0.0478], ["Pt", "2e", 0.7377, 0.25, 0.5652], ["O", "2e", 0.264, 0.25, 0.1936]], "relaxed_in": "r²SCAN", "starting_structure": "a calculated one from the Alexandria database"}, "values": {"unscreened_plasma_energy_of_free_electrons_eV": 2.22, "least_unscreened_plasma_energy_over_polarisations_eV": 1.69, "polarisation_of_plasmon_and_onset": "in the direction in which the crystal conducts best", "lowest_plasmon_eV": 11.19, "interband_onset_eV": null, "reflectance_percent": {"450 nm": 33, "550 nm": 46, "633 nm": 54, "650 nm": 55}, "permittivity_at_633_nm": {"ε1": -4.6, "ε2": 11}, "dip_in_reflectance": {"wavelength_nm": 410, "reflectance_percent": 29}, "interband_ε2": {"0.5 eV": 73, "0.75 eV": 45, "1 eV": 28, "1.25 eV": 23, "1.5 eV": 17, "2 eV": 11, "3 eV": 6.4, "5 eV": 6.7}, "plasmonic_quality_−ε1/ε2_at_633_nm": 0.41, "colour_CIELAB": {"L*": 74, "a*": 4, "b*": 16, "C*": 17}, "sunlight_absorbed_by_an_opaque_piece_percent": 46, "daylight_through_a_10_nm_film_percent": 46, "width_of_hyperbolic_range_eV": 0.0, "absorption_of_a_small_sphere_in_water_um2_per_um3": {"400 to 700 nm": 27, "700 to 1350 nm": 7.3}, "mean_interband_ε2_from_800_to_2500_nm": 34}, "ground_state": {"method": "r²SCAN", "program": "dft", "energy_above_hull_meV_per_atom": 71, "magnetic_order": "none"}, "notes_on_the_results": {"notes": ["The free electrons' plasma energy is 2.22 eV (2.6 along b, 2.3 at 7° from c and 1.7 nearly perpendicular to the bc plane). The plasmon is given for light polarised in the direction in which the crystal conducts best. That polarisation's ε₁ first rises through zero at 2.53 eV, but with an ε₂ of 6.2 that is too damped to count as a plasmon. The lowest zero that is sharp, or has little loss, is the plasmon at 11.19 eV.", "Up to 8 eV, the mean ε₂ of the transitions between bands has a local peak of 8.2 at 3.5 eV. For light polarised in the direction in which the crystal conducts best, the ε₂ of the transitions between bands is already over 1 at 0.3 eV, the lowest energy that is looked at, so no onset is given. A clear window, in which it stays under 1 just above the plasmon, is looked for only where the plasmon lies under 5 eV.", "At 633 nm, depending on the polarisation, the reflectance runs from 51 to 57%, a contrast of 6 points.", "Between 0.5 and 5 eV, a small sphere of it in water absorbs with its most prominent peak at 2.37 eV, where its cross-section for each volume is 34 μm² per μm³ and ε is −1.6 + 6.6i for the polarisation that absorbs most. By 5 eV that cross-section has risen further, to 60. The sphere's plasmon needs ε₁ near −3.5 and a small ε₂.", "From 3.16 eV to 3.83 eV, ε₁ is negative for one polarisation and positive for another, and that is the widest of several such stretches. But to count as hyperbolic it has to be larger in size than ε₂ in both, and no such range is 0.05 eV wide. Within that stretch it comes nearest at 3.52 eV, where ε is −1.2 + 8.2i along c and 4.3 + 8.0i perpendicular to the bc plane."]}, "run_times": {"this_property": ["r²SCAN single point with independent-particle optics (14 atoms, 200 k-points, 100-point k-mesh for the optics, 239 bands, k·p interpolation between the k-points): 3.5 min on 16 vCPUs (Intel Xeon)."]}}